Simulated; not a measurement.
{"formula": "VMnRu", "space_group": "P3m1", "property": "magnetic ground state among collinear orders", "method": {"name": "r²SCAN", "program": "dft", "known_error": "On metals of V to Ni other than oxides and halides in our tests, it told rightly whether a magnet has a net moment or is an antiferromagnet in 82 of 96, made strong magnets' net moments 14% too large on average, and gave moments to 13 of 22 that have no magnetic order. Its competing phases and elements may have used any of our builds. Put on one zero, their energies agreed within 0.13 meV per atom in nine of ten, but about one magnetic run in fifty ended in another state."}, "notes": ["The moments are spins alone, and a site's is that within a sphere whose radius is about 0.4 of its atom's shortest bond.", "A label such as V1 counts that element's sites, in the structure's order.", "Moments that are too large can reverse the polarisation's sign, as they do in iron.", "In our tests r²SCAN made most magnetic metals' net moments too large, a few by over half. A weak moment can be several times too large, and even a large one may not be real.", "r²SCAN's large moments on Mn made several metals' volumes over 5% too large in our tests."], "caution": "Some of these results are doubtful; see the notes after them.", "structure": {"cell": {"a": 4.244, "c": 5.17}, "sites": [["V", "1a", 0, 0, 0], ["V", "1b", "1/3", "2/3", 0.3538], ["Mn", "1a", 0, 0, 0.4955], ["Mn", "1c", "2/3", "1/3", 0.6748], ["Ru", "1b", "1/3", "2/3", 0.8509], ["Ru", "1c", "2/3", "1/3", 0.1787]], "relaxed_in": "r²SCAN", "starting_structure": "a calculated one from the Alexandria database"}, "values": {"magnetic_order": "ferrimagnetic", "kind_of_order_is_decided_in_this_method": true, "net_moment_μB_per_formula_unit": 1.56, "magnetisation_T": 0.45, "site_moments_μB": {"V1": [-0.95, -1.28], "V2": [-1.17, -1.23], "Mn1": 3.02, "Mn2": [3.6, -3.56], "Ru1": [0.57, 0.41], "Ru2": [0.47, 0.14]}, "spin_polarisation_at_fermi_level_percent": -48, "list_of_orders": [{"order": "the ground state's order (spins opposed in all of the Mn1–V1 pairs at 2.58 Å, 1/4 of the Mn1–Mn2 pairs at 2.63 Å and 1/4 at 5.00 Å)", "energy_meV_per_magnetic_atom": -1.7}, {"order": "parallel spins on Mn1 and Mn2 with V1 and V2 opposed", "energy_meV_per_magnetic_atom": 0}, {"order": "spins opposed in all of the Mn1–V1 pairs at 2.58 Å, all of the Mn1–Mn2 pairs at 2.63 Å and all at 5.00 Å", "energy_meV_per_magnetic_atom": 16.6}]}, "ground_state": {"method": "r²SCAN", "program": "dft", "energy_above_hull_meV_per_atom": 43}, "notes_on_the_results": {"notes": ["By their coarse meshes of k-points, the list's energies can be several meV off.", "The polarisation is averaged over about 0.1 eV, and is negative since it favours the minority spin.", "Spins are opposed in all of the Mn1–V2 pairs at 2.56 Å and in all of the Mn1–V1 pairs at 2.56 Å.", "This is the lowest state found from 11 collinear starts. The list's distances and energies, per V or Mn atom, are from rougher runs with fewer k-points, on the structure relaxed from parallel spins. With the two compared states relaxed and with the full k-points, this state lies 6.9 meV per V or Mn atom below the state whose large Mn spins are parallel. The list leaves out further states, from +38 up.", "In its magnetic order, a distortion shifts atoms by up to 0.05 Å, which is averaged out in the structure that is given."]}}